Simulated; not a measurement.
{"formula": "Cs2Pt3O8", "space_group": "C2/m", "property": "band gap", "method": {"name": "HSE06, without phonons or spin–orbit coupling", "program": "dft", "known_error": "In our tests HSE06 left no gap in two magnets that are measured to have one of about 1 eV or more."}, "notes": ["The calculation keeps the crystal's symmetry, so it could miss a gap that needs orbitals or charges to order, or atoms to pair.", "Spin–orbit coupling, which is left out, can open a gap in a partly filled 4d or 5d shell.", "The remaining notes are on the crystal's structure and ground state.", "Without a U, r²SCAN can turn an insulating oxide or halide with moments into a metal.", "r²SCAN can give a metal moments that are too large, or that the real one lacks, and can choose the wrong order."], "caution": "The crystal's structure or ground state is in some doubt; see the notes after the results.", "structure": {"cell": {"a": 14.183, "b": 6.243, "c": 5.319, "beta": 107.57}, "sites": [["Cs", "4i", 0.2711, 0, 0.8126], ["Pt", "2a", 0, 0, 0], ["Pt", "4h", 0, 0.2554, 0.5], ["O", "4i", 0.074, 0, 0.3944], ["O", "4i", 0.4209, 0, 0.5535], ["O", "8j", 0.0751, 0.2224, 0.8772]], "relaxed_in": "r²SCAN", "starting_structure": "a calculated one from the Alexandria database"}, "values": {"band_gap_eV": 0.0, "sizes_of_the_largest_moments_within_atomic_spheres_μB": {"Pt": 0.26, "O": 0.21}}, "ground_state": {"method": "r²SCAN", "program": "dft", "energy_above_hull_meV_per_atom": 0, "band_gap_eV": 0.0, "band_gap_with_spin_orbit_eV": 0.0, "magnetic_order": "antiferromagnetic", "kind_of_order_is_decided_in_this_method": false}, "notes_on_the_results": {"notes": ["The valence and conduction bands overlap, by at least 0.04 eV.", "The remaining notes are on the crystal's structure and ground state.", "The magnetic order is undecided, since the lowest states are too close to rank with confidence."]}, "run_times": {"this_property": ["HSE06 single point with band energies (26 atoms, 36 k-points, bands at 7 k-points, spin-polarised): 70 s on 32 vCPUs (Intel Xeon).", "PBEsol+U single point (26 atoms, 9 k-points, spin-polarised): 6 s on 4 vCPUs (AMD EPYC).", "HSE06 single point (26 atoms, 36 k-points, spin-polarised): 55 s on 32 vCPUs (Intel Xeon).", "Together these used 67 vCPU-minutes."]}}